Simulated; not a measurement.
{"formula": "BaPtGeSi2", "space_group": "I4mm", "property": "optical response and colour of a metal", "method": {"name": "r²SCAN", "program": "dft", "known_error": "In our tests on 21 metals, its reflectance near 633 nm missed the measured one by 4 percentage points in the median, but by 19 to 28 in copper, TiN and AuAl₂, and in an earlier test by 38 in VN."}, "notes": ["The spectrum is that of independent particles, without local fields or spin–orbit coupling. The free electrons' damping isn't calculated, but taken as 0.1 eV. The transitions between bands are smeared by 0.1 eV, and their lifetimes, which would smooth peaks and dips, are left out.", "A reflectance is a flat surface's at normal incidence, and the colour is that of its mirror reflection in daylight. They and ε are means over polarisations. The film is free-standing and has that mean ε, and the sunlight is AM1.5G. The sphere is far smaller than the wavelength, and a value for a range is a mean over photon energy. The dip is the lowest clear local minimum from 390 to 750 nm, and its place is only rough.", "The lowest plasmon is taken as the first energy at which ε₁ rises through zero with an ε₂ under 2, or under 5 if that zero is sharp. The strongest peak of energy loss can lie far higher. Over 8 eV ε₁ often grazes zero, so the plasmon can be many eV wide, and another zero could have counted. Its energy hasn't been tested against measurement."], "structure": {"cell": {"a": 4.462, "c": 10.275}, "sites": [["Ba", "2a", 0, 0, 0], ["Pt", "2a", 0, 0, 0.3436], ["Ge", "2a", 0, 0, 0.6052], ["Si", "4b", 0, 0.5, 0.246]], "relaxed_in": "r²SCAN", "starting_structure": "a calculated one from the Open Quantum Materials Database"}, "values": {"unscreened_plasma_energy_of_free_electrons_eV": 4.52, "least_unscreened_plasma_energy_over_polarisations_eV": 3.54, "polarisation_of_plasmon_and_onset": "across c", "lowest_plasmon_eV": 13.03, "interband_onset_eV": null, "reflectance_percent": {"450 nm": 48, "550 nm": 45, "633 nm": 48, "650 nm": 50}, "permittivity_at_633_nm": {"ε1": 2.3, "ε2": 12}, "dip_in_reflectance": {"wavelength_nm": 570, "reflectance_percent": 44}, "interband_ε2": {"0.5 eV": 68, "0.75 eV": 39, "1 eV": 33, "1.25 eV": 27, "1.5 eV": 16, "2 eV": 12, "3 eV": 17, "5 eV": 7.7}, "colour_CIELAB": {"L*": 73, "a*": 2, "b*": -2, "C*": 3}, "sunlight_absorbed_by_an_opaque_piece_percent": 43, "daylight_through_a_10_nm_film_percent": 31, "width_of_hyperbolic_range_eV": 0.0, "absorption_of_a_small_sphere_in_water_um2_per_um3": {"400 to 700 nm": 15, "700 to 1350 nm": 5.4}, "mean_interband_ε2_from_800_to_2500_nm": 35}, "ground_state": {"method": "r²SCAN", "program": "dft", "energy_above_hull_meV_per_atom": 49, "magnetic_order": "none"}, "notes_on_the_results": {"notes": ["The free electrons' plasma energy is 4.52 eV (4.9 across c and 3.5 along c). The plasmon is given for light polarised across c, where the crystal conducts best. That polarisation's ε₁ first rises through zero at 2.10 eV, but with an ε₂ of 12 that is too damped to count as a plasmon. The lowest zero that is sharp, or has little loss, is the plasmon at 13.03 eV.", "Up to 8 eV, the mean ε₂ of the transitions between bands has local peaks of 70 at 0.5 eV and 17 at 3.1 eV. For light polarised across c, the ε₂ of the transitions between bands is already over 1 at 0.3 eV, the lowest energy that is looked at, so no onset is given. A clear window, in which it stays under 1 just above the plasmon, is looked for only where the plasmon lies under 5 eV.", "At 633 nm, by axis, ε is −3.1 + 11i across c and 13 + 14i along c. Depending on the polarisation, it reflects 51% across c and 44% along c, a contrast of 7 points.", "The absorption of a small sphere of it in water has no strong, clear peak between 0.5 and 5 eV, but rises to 65 μm² per μm³ by 5 eV. The sphere's plasmon needs ε₁ near −3.5 and a small ε₂.", "From 0.88 eV to 2.09 eV, ε₁ is negative for one polarisation and positive for another, and that is the widest of several such stretches. But to count as hyperbolic it has to be larger in size than ε₂ in both, and no such range is 0.05 eV wide. Within that stretch it comes nearest at 1.52 eV, where ε is −17 + 19i across c and 10 + 11i along c."]}, "run_times": {"this_property": ["r²SCAN single point with independent-particle optics (5 atoms, 600 k-points, 66 bands, k·p interpolation between the k-points): 39 s on 4 vCPUs (AMD EPYC)."]}}